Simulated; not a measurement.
{"formula": "KCl5", "space_group": "Cm", "property": "refractive index and optical absorption", "method": {"name": "r²SCAN+rVV10 by independent particles, moved to HSE06's gap, without excitons, local fields, phonons or spin–orbit coupling", "program": "dft", "known_error": "In our tests on 54 crystals with direct gaps over 1.2 eV, it missed the refractive index measured below the gap by 3% on average, while Abbe numbers were about a quarter too high, and absorption near the edge was often only half the measured."}, "notes": ["Local fields would lower the index and the absorption most for light polarised perpendicular to its layers. In our tests on four layered semiconductors, that index less the one within the layers was 0.2 to 0.6 too high, so a large birefringence may be half the real one, and a small one many times too small or of the wrong sign.", "The onsets share the error of HSE06's gap. In our tests on 150 semiconductors to which it gave 1 to 4 eV, HSE06 missed the measured gap by 0.3 eV on average, and was up to about 1 eV too narrow in ionic ones.", "Coordinates of k are in the reciprocal axes of the conventional cell.", "The remaining notes are on the crystal's structure and ground state.", "DFT overbinds the Cl₃⁻ ion. In our test of the free ion, Cl⁻ and Cl₂ bind by 1.07 eV in CCSD(T), but by 1.50 in r²SCAN and 1.29 in HSE06. So a crystal that holds it can seem more stable than it is, by about that difference for each ion. In our tests on three salts of Br₃⁻ and I₃⁻, which are measured from the solid halogens, r²SCAN and HSE06 differed by under 0.1 eV, against 0.6 to 0.7 for those of F₃⁻.", "The gap of a halide in r²SCAN+rVV10 is typically 25 to 35% too narrow, by our tests."], "caution": "The crystal's structure or ground state is in some doubt; see the notes after the results.", "values": {"refractive_index_at_long_wavelengths": 1.84, "electronic_permittivity": 3.39, "refractive_index_at_589_nm": 1.92, "refractive_index_at_589_nm_by_polarisation": {"along b": 1.53, "at 9° from c": 1.91, "nearly perpendicular to the bc plane": 2.24}, "birefringence_at_long_wavelengths": 0.599, "birefringence_at_589_nm": 0.709, "abbe_number": 15, "onset_of_direct_absorption_at_1_per_μm_eV": 3.91, "onset_above_band_gap_eV": 0.25, "onset_of_direct_absorption_at_10_per_μm_eV": 4.29, "direct_absorption_at_589_nm_per_μm": 0, "efficiency_of_an_ideal_solar_cell_0.5_μm_thick_by_direct_absorption_percent": 0.1}, "structure": {"cell": {"a": 7.763, "b": 5.886, "c": 8.491, "beta": 115.38}, "sites": [["K", "2a", 0, 0, 0], ["Cl", "2a", 0.0315, 0, 0.6319], ["Cl", "2a", 0.2644, 0, 0.4106], ["Cl", "2a", 0.3169, 0, 0.8363], ["Cl", "2a", 0.4478, 0, 0.2966], ["Cl", "2a", 0.6471, 0, 0.0789]], "relaxed_in": "r²SCAN+rVV10", "starting_structure": "a calculated one from the Alexandria database"}, "ground_state": {"method": "r²SCAN+rVV10", "program": "dft", "energy_above_hull_meV_per_atom": 36, "magnetic_order": "none"}, "notes_on_the_results": {"notes": ["Every transition is moved up by 1.14 eV, which makes the least direct gap 3.74 eV, as in HSE06. The band gap in HSE06 is 3.66 eV, and without phonons nothing is absorbed between the two.", "The transition across r²SCAN+rVV10's least direct gap, at the zone-boundary point k = (1, 0, −0.5), is forbidden or nearly so: its Kane energy 2|p|²/m is under 0.01 eV. The first transition at that point whose mean Kane energy is 1 eV or more lies 1.12 eV higher.", "Some polarisation reaches 1 per μm at 3.86 eV, and at 4.21 eV all of them do, a spread of 0.35 eV. The first polarisation lies at 47° from a and the last at 26° from c, 86° apart.", "Up to 11 eV, the mean ε₂, smoothed by 0.1 eV, has peaks of 13 at 5.0 eV, 1.0 at 7.1 eV, 1.8 at 9.1 eV and 4.9 at 9.5 eV.", "The remaining notes are on the crystal's structure and ground state.", "The crystal's relaxation moved far from the starting structure."]}, "run_times": {"this_property": ["HSE06 single point with band energies (6 atoms, 63 k-points, bands at 6 k-points): 13 s on 16 vCPUs (AMD EPYC).", "r²SCAN+rVV10 single point with independent-particle optics (6 atoms, 98 k-points, 54 bands, k·p interpolation between the k-points): 24 s on 4 vCPUs (AMD EPYC).", "r²SCAN+rVV10 single point with independent-particle optics (6 atoms, 98 k-points, 1 k-point for the optics, 14 empty bands): 24 s on 4 vCPUs (AMD EPYC).", "Together these used 6.7 vCPU-minutes."]}}